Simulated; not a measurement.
{"formula": "MoS2", "space_group": "P6_3/mmc", "property": "a dopant's or impurity's charge states, levels and formation energy", "of": {"defect": "Ti on Mo's site"}, "series": ["Guests on Mo's site in MoS2 (P6_3/mmc)", "Ti on Mo's site in different crystals"], "results": {"r²SCAN+rVV10": {"method": {"name": "r²SCAN+rVV10 supercell at one k-point, searched from several starting structures in PBEsol, corrected for its size, and set against HSE06's band edges", "program": "VASP 6.6.1 for the supercells and the alignment of the band edges, and our DFT code for the host's permittivities, gap in HSE06 and competing phases, with our own scripts for the search, the relaxations and the size correction", "known_error": "As it's run here, against 45 measured levels of 3d metals on a site (19 in Si or Ge), this method was 0.21 eV off on average, or 17% of the gap (101% at worst), and mostly too high, where guessing mid-gap is 24% off. Any that it didn't find in the gap (8) count as at its edge. That missed our pass mark, since it often mistook the change from one guest to another. As it's run here, 30 levels of 3d metals were 0.19 eV from measured ones on average, or 22% of their mean depth, and mostly too high. Any that it didn't find in the gap (1) count as at its edge. The tests of the method as it's run here weren't blind: the calculation, and our rules for which values count, were refined after results on those cases had been seen, though nothing was fitted to them. With earlier builds and no larger supercell, a blind test passed our mark on 28 levels of Ti to Cu, nearly all in tetrahedral semiconductors, whose depths were 0.18 eV from measured ones on average (21% of the mean depth), though both in gaps of over 3.5 eV were 0.8 eV too high. Formation energies were checked only for 8 interstitial 3d metals in Si, and were 0.43 eV (16%) from measured ones on average, and mostly too low.", "formation_energies": "They are VASP's, all lowered by 0.08 eV, which is our DFT code's difference from it on single points at a charge of −2, each with its own elements. That is because VASP's PAW files here are lighter."}, "values": {"host_band_gap_in_HSE06_eV": 1.48, "stable_charges": [0, -1, -2], "transition_levels": [{"charges": "0/-1", "above_valence_band_eV": 0.29, "below_conduction_band_eV": 1.19}, {"charges": "-1/-2", "above_valence_band_eV": 0.68, "below_conduction_band_eV": 0.8}], "formation_energy_with_fermi_level_at_valence_band_top_eV": {"+1": 1.55, "0": 1.01, "-1": 1.3, "-2": 1.98}, "formation_energy_with_fermi_level_in_mid_gap_eV": 0.5, "growth_for_these_energies": {"favours_the_defect": "most", "chemical_potentials_from_elements_at_0_K_eV": {"Ti": -3.15, "Mo": -1.56}, "in_equilibrium_with": ["solid TiS₂ from the Materials Project"]}, "unpaired_electrons": {"0": 0, "-1": 1, "-2": 0}, "capture_of_a_carrier": {"charge_before": -1, "captures": "electron", "zero_phonon_line_eV": 0.8, "relaxation_energy_eV": 0.02, "mean_phonon_energy_meV": null, "huang_rhys_factor": null, "classical_barrier_to_nonradiative_capture_eV": null, "emission_peak_if_radiative_eV": 0.77, "emission_width_at_300_K_eV": 0.08}}, "bader_charges": {"method": "Bader's partition of r²SCAN+rVV10's density in our DFT code, on VASP's structures and spins, in units of e. They are usually much smaller than formal charges.", "by_the_cell's_charge": {"0": {"guest": 1.67, "atom_that_it_replaces": 1.32, "nearest_neighbours": [{"element": "S", "count": 6, "mean_charge": -0.75, "in_the_perfect_crystal": -0.66}]}, "−1": {"guest": 1.65, "atom_that_it_replaces": 1.32, "nearest_neighbours": [{"element": "S", "count": 6, "mean_charge": -0.77, "in_the_perfect_crystal": -0.66}]}, "−2": {"guest": 1.64, "atom_that_it_replaces": 1.32, "nearest_neighbours": [{"element": "S", "count": 6, "mean_charge": -0.8, "in_the_perfect_crystal": -0.66}]}}}, "second_code": {"method": "Our DFT code repeated the stable states in r²SCAN+rVV10 as single points on VASP's structures and spins, with its own PAW files and its own energies of the elements. It then searched each for a lower electronic state, with the spin free and the atoms held. The structures, the band edges, any change in a larger supercell and any hydrogen-like estimate are taken from the first calculation, so those aren't checked.", "levels_above_valence_band": {"(0/−1)": {"VASP_eV": 0.29, "dft_eV": 0.29, "difference_as_percent_of_the_gap": -0.4}, "(−1/−2)": {"VASP_eV": 0.68, "dft_eV": 0.66, "difference_as_percent_of_the_gap": -1.2}}, "formation_energy_from_the_elements_in_mid_gap": {"VASP_eV": -1.0, "dft_eV": -1.08, "difference_as_percent": -8.1}, "search_by_charge": {"0": "It found no state more than 0.05 eV lower.", "−1": "It found no state more than 0.05 eV lower.", "−2": "It found no state more than 0.05 eV lower."}}, "g0w0": {"method": "Our DFT code ran G₀W₀ from r²SCAN, without spin–orbit coupling, on the host's own cell, with a k-mesh of 5×5×2, and on the defect's closed shells, with the supercell's 54 sites and one k-point. A closed shell's quasiparticle gives the level with the atoms held, and our own code corrects that for the cell's size, taking its charge as a point. It also adds the change that treating the layers as dielectric slabs makes to r²SCAN+rVV10's level in that cell. VASP's energy of the relaxation that follows is added where an electron leaves, and subtracted where one arrives. A level that takes several electrons at once is the mean of its steps. These levels weren't converged in the cell's size or checked against measurements, and a d or f level can depend strongly on the functional from which G₀W₀ starts.", "host's_gap_eV": 1.41, "levels": {"(0/−1)": {"r²SCAN+rVV10's_level_as_percent_of_HSE06's_gap": 20, "G₀W₀'s_level_above_its_valence_band_eV": 0.22, "as_percent_of_its_gap": 16, "steps": [{"from_charge": 0, "to_charge": -1, "G₀W₀'s_level_with_the_atoms_held_eV": 0.24, "r²SCAN+rVV10's_relaxation_energy_eV": 0.01}]}, "(−1/−2)": {"r²SCAN+rVV10's_level_as_percent_of_HSE06's_gap": 46, "G₀W₀'s_level_above_its_valence_band_eV": 0.64, "as_percent_of_its_gap": 45, "steps": [{"from_charge": -2, "to_charge": -1, "G₀W₀'s_level_with_the_atoms_held_eV": 0.63, "r²SCAN+rVV10's_relaxation_energy_eV": 0.01}]}}}}, "HSE06": {"method": {"name": "HSE06 supercell at one k-point, with the atoms relaxed from where r²SCAN+rVV10 left them after a search in PBEsol, and corrected for its size", "program": "Our DFT code, after the semilocal runs in VASP 6.6.1, with our own scripts for the search, the relaxations and the size correction", "known_error": "As it's run here, against 45 measured levels of 3d metals on a site (19 in Si or Ge), this method was 0.18 eV off on average, or 16% of the gap (101% at worst), where guessing mid-gap is 24% off. Any that it didn't find in the gap (7) count as at its edge. That missed our pass mark, since it often mistook the change from one guest to another. As it's run here, 30 levels of 3d metals were 0.18 eV from measured ones on average, or 21% of their mean depth. Any that it didn't find in the gap (5) count as at its edge. The tests of the method as it's run here weren't blind: the calculation, and our rules for which values count, were refined after results on those cases had been seen, though nothing was fitted to them."}, "values": {"host_band_gap_eV": 1.35, "stable_charges": [0, -1, -2], "transition_levels": [{"charges": "0/-1", "above_valence_band_eV": 0.09, "below_conduction_band_eV": 1.26}, {"charges": "-1/-2", "above_valence_band_eV": 0.51, "below_conduction_band_eV": 0.84}], "capture_of_a_carrier": {"charge_before": -1, "captures": "electron", "zero_phonon_line_eV": 0.84, "relaxation_energy_eV": 0.02, "mean_phonon_energy_meV": null, "huang_rhys_factor": null, "classical_barrier_to_nonradiative_capture_eV": null, "emission_peak_if_radiative_eV": 0.82, "emission_width_at_300_K_eV": 0.08}}}, "DD-RSH-CAM": {"method": {"name": "DD-RSH-CAM supercell at one k-point, with the atoms relaxed from where r²SCAN+rVV10 left them after a search in PBEsol, and corrected for its size", "program": "Our DFT code, after the semilocal runs in VASP 6.6.1, with our own scripts for the search, the relaxations and the size correction", "known_error": "As it's run here, against 42 measured levels of 3d metals on a site (19 in Si or Ge), this method was 0.23 eV off on average, or 19% of the gap (89% at worst), where guessing mid-gap is 24% off. Any that it didn't find in the gap (7) count as at its edge. That missed our pass mark, since it often mistook the change from one guest to another. It gave no value for 3 more. As it's run here, 27 levels of 3d metals were 0.44 eV from measured ones on average, or 51% of their mean depth. We count that as a miss. Any that it didn't find in the gap (7) count as at its edge. It gave no value for 3 more, which may be the harder ones. The tests of the method as it's run here weren't blind: the calculation, and our rules for which values count, were refined after results on those cases had been seen, though nothing was fitted to them."}, "values": {"host_band_gap_eV": 1.38, "stable_charges": [0, -1, -2], "transition_levels": [{"charges": "0/-1", "above_valence_band_eV": 0.13, "below_conduction_band_eV": 1.24}, {"charges": "-1/-2", "above_valence_band_eV": 0.54, "below_conduction_band_eV": 0.83}], "capture_of_a_carrier": {"charge_before": -1, "captures": "electron", "zero_phonon_line_eV": 0.83, "relaxation_energy_eV": 0.02, "mean_phonon_energy_meV": null, "huang_rhys_factor": null, "classical_barrier_to_nonradiative_capture_eV": null, "emission_peak_if_radiative_eV": 0.81, "emission_width_at_300_K_eV": 0.08}}}}, "agreement": "The functionals r²SCAN+rVV10, HSE06 and DD-RSH-CAM agree that this defect can turn negative (an acceptor level), and that it is stable at a charge of 0, −1 and −2. A level counts here however deep it is, and needn't dope the crystal. Of the levels that can be compared, (0/−1) differs most: r²SCAN+rVV10, HSE06 and DD-RSH-CAM put it 20%, 7% and 9% of the way up their gaps, and differ by 13% of the gap. These results aren't independent: the hybrids start from r²SCAN+rVV10's structures and spins, or from each other's, and try no other charge, and r²SCAN+rVV10 takes HSE06's band edges.", "formation_energy_from_the_elements_in_mid_gap": {"about": "The guest comes from its element at 0 K, and any atom that it replaces returns to its own, so no compound limits their chemical potentials. The Fermi level is in the middle of HSE06's gap, and each method has its own lowest charge there. The elements have r²SCAN's structures and magnetic orders in each method, but for weak moments and moves worth under 0.05 eV, and any change that r²SCAN found in a larger supercell is added in each. Unless it's noted otherwise, the r²SCAN and rev-vdW-DF2 values are VASP's, shifted by our DFT code's difference from it on single points in r²SCAN. The HSE06 value comes from the same code and supercells as its levels, with no dispersion forces. The rev-vdW-DF2 value comes from single points in VASP on r²SCAN's structures and spins, at each charge within 0.5 eV of the lowest in r²SCAN. HSE06's and rev-vdW-DF2's formation energies haven't been checked against measurements. HSE06's value rests on elemental Mo and Ti, and a hybrid is poorly suited to a metal with partly filled d bands.", "r²SCAN+rVV10": {"program": "VASP, shifted towards our DFT code", "charge": -2, "energy_eV": -1.08}, "HSE06": {"program": "our DFT code", "charge": -2, "energy_eV": -1.16, "by_charge_with_fermi_level_at_valence_band_top_eV": {"0": -0.41, "−1": -0.32, "−2": 0.19}}, "rev-vdW-DF2": {"program": "VASP, shifted towards our DFT code", "charge": -2, "energy_eV": -1.03}, "agreement": {"on_the_sign": "they agree", "spread_eV": 0.13, "spread_as_percent_of_the_mean_size": 12}}, "explaining_quantities": {"about": "These are for the first supercell, and the charges that came out stable, except those whose energy is only an estimate. Each functional relaxes from the last one's structure, and stops once it's predicted to gain under 8 meV more (16 in r²SCAN, after its first step), so distances may be a few hundredths of an Å off its own minimum, or still the last one's. One k-point can split bonds that should be equal, by as much as 6% for a soft centre in a narrow gap, and so a splitting of that size doesn't show a real distortion. A guest's move off its site may be false too. Orbitals are Kohn–Sham ones at the supercell's one k-point, which misses the band edges, and count from that functional's own valence-band top with no correction for the cell's charge, so they aren't transition levels. The nearest atoms needn't all be bonded.", "host_band_edges_on_r²SCAN+rVV10's_structure_with_the_mean_potentials_aligned": {"r²SCAN+rVV10": {"valence_band_top_eV": 0.0, "conduction_band_bottom_eV": 1.02}, "HSE06": {"valence_band_top_eV": -0.29, "conduction_band_bottom_eV": 1.19}}, "host_static_permittivity_in_r²SCAN_principal_values": [5.8, 14.8, 14.8], "r²SCAN+rVV10": {"moments_and_shares": "within VASP's atomic spheres", "nearest_atoms_of_the_replaced_atom_Å": {"S": [2.4, 2.4, 2.4, 2.4, 2.4, 2.41]}, "by_charge": {"0": {"no_atom_moved_in_this_functional": true, "nearest_atoms_Å": {"S": [2.38, 2.39, 2.41, 2.41, 2.41, 2.41]}, "guest_off_its_site_Å": 0.01, "largest_move_of_a_host_atom_Å": 0.03, "the_cell's_moment_μB": 0, "highest_filled_orbital": {"eV": -0.38, "percent_on_the_guest": 12}, "lowest_empty_orbital": {"eV": 0.02, "percent_on_the_guest": 10}}, "-1": {"no_atom_moved_in_this_functional": true, "nearest_atoms_Å": {"S": [2.39, 2.39, 2.41, 2.41, 2.41, 2.41]}, "guest_off_its_site_Å": 0.01, "largest_move_of_a_host_atom_Å": 0.02, "the_cell's_moment_μB": 1, "moment_on_the_guest_μB": 0.1, "highest_filled_orbital": {"eV": 0.1, "percent_on_the_guest": 10}, "lowest_empty_orbital": {"eV": 0.3, "percent_on_the_guest": 11}}, "-2": {"no_atom_moved_in_this_functional": true, "nearest_atoms_Å": {"S": [2.4, 2.4, 2.41, 2.41, 2.41, 2.41]}, "guest_off_its_site_Å": 0.03, "largest_move_of_a_host_atom_Å": 0.04, "the_cell's_moment_μB": 0, "highest_filled_orbital": {"eV": 0.46, "percent_on_the_guest": 12}, "lowest_empty_orbital": {"eV": 1.16, "percent_on_the_guest": 0}}}}, "HSE06": {"moments_and_shares": "Hirshfeld's and Voronoi's, in our DFT code", "nearest_atoms_of_the_replaced_atom_Å": {"S": [2.39, 2.39, 2.39, 2.39, 2.39, 2.39]}, "by_charge": {"0": {"no_atom_moved_in_this_functional": true, "nearest_atoms_Å": {"S": [2.37, 2.37, 2.39, 2.39, 2.4, 2.4]}, "guest_off_its_site_Å": 0.01, "largest_move_of_a_host_atom_Å": 0.03, "the_cell's_moment_μB": 0, "highest_filled_orbital": {"eV": -0.5, "percent_on_the_guest": 7}, "lowest_empty_orbital": {"eV": 0.27, "percent_on_the_guest": 8}}, "-1": {"no_atom_moved_in_this_functional": true, "nearest_atoms_Å": {"S": [2.38, 2.38, 2.4, 2.4, 2.4, 2.4]}, "guest_off_its_site_Å": 0.01, "largest_move_of_a_host_atom_Å": 0.02, "the_cell's_moment_μB": 1, "moment_on_the_guest_μB": 0.09, "highest_filled_orbital": {"eV": 0.06, "percent_on_the_guest": 8}, "lowest_empty_orbital": {"eV": 0.67, "percent_on_the_guest": 9}}, "-2": {"no_atom_moved_in_this_functional": true, "nearest_atoms_Å": {"S": [2.38, 2.39, 2.39, 2.4, 2.4, 2.4]}, "guest_off_its_site_Å": 0.03, "largest_move_of_a_host_atom_Å": 0.04, "the_cell's_moment_μB": 0, "highest_filled_orbital": {"eV": 0.49, "percent_on_the_guest": 9}, "lowest_empty_orbital": {"eV": 1.51, "percent_on_the_guest": 0}}}}, "DD-RSH-CAM": {"moments_and_shares": "Hirshfeld's and Voronoi's, in our DFT code", "nearest_atoms_of_the_replaced_atom_Å": {"S": [2.39, 2.39, 2.39, 2.39, 2.39, 2.39]}, "by_charge": {"0": {"no_atom_moved_in_this_functional": true, "nearest_atoms_Å": {"S": [2.37, 2.37, 2.39, 2.39, 2.4, 2.4]}, "guest_off_its_site_Å": 0.01, "largest_move_of_a_host_atom_Å": 0.03, "the_cell's_moment_μB": 0, "highest_filled_orbital": {"eV": -0.46, "percent_on_the_guest": 9}, "lowest_empty_orbital": {"eV": 0.34, "percent_on_the_guest": 8}}, "-1": {"no_atom_moved_in_this_functional": true, "nearest_atoms_Å": {"S": [2.38, 2.38, 2.4, 2.4, 2.4, 2.4]}, "guest_off_its_site_Å": 0.01, "largest_move_of_a_host_atom_Å": 0.02, "the_cell's_moment_μB": 1, "moment_on_the_guest_μB": 0.08, "highest_filled_orbital": {"eV": 0.07, "percent_on_the_guest": 8}, "lowest_empty_orbital": {"eV": 0.71, "percent_on_the_guest": 9}}, "-2": {"no_atom_moved_in_this_functional": true, "nearest_atoms_Å": {"S": [2.38, 2.38, 2.39, 2.4, 2.4, 2.4]}, "guest_off_its_site_Å": 0.03, "largest_move_of_a_host_atom_Å": 0.04, "the_cell's_moment_μB": 0, "highest_filled_orbital": {"eV": 0.49, "percent_on_the_guest": 9}, "lowest_empty_orbital": {"eV": 1.53, "percent_on_the_guest": 0}}}}}, "structure": {"host": {"relaxed_in": "r²SCAN+rVV10", "relaxed_by": "our DFT code", "cell": {"a": 3.173, "c": 12.436}, "sites": [["Mo", "2c", "1/3", "2/3", 0.25], ["S", "4f", "1/3", "2/3", 0.6249]], "starting_structure": "a measured one from the Crystallography Open Database"}, "defect_in_r²SCAN+rVV10": {"supercell_vectors_Å": [[9.52, 0.0, 0.0], [4.76, 8.244, 0.0], [0.0, 0.0, 12.436]], "the_16_nearest_atoms_from_the_guest_by_charge_Å": {"0": [["S", -1.58, -0.91, 1.54], ["S", -1.58, -0.91, -1.54], ["S", 1.61, -0.92, 1.53], ["S", 1.61, -0.92, -1.53], ["S", 0.01, 1.86, 1.53], ["S", 0.01, 1.86, -1.53], ["Mo", -1.59, -2.75, 0.0], ["Mo", -3.18, 0.0, 0.0], ["Mo", 1.61, -2.75, 0.0], ["Mo", 3.19, -0.01, 0.0], ["Mo", -1.58, 2.77, 0.0], ["Mo", 1.59, 2.77, 0.0], ["S", 0.01, -3.65, -1.54], ["S", 0.01, -3.65, 1.54], ["S", -3.15, 1.84, -1.54], ["S", -3.16, 1.84, 1.54]], "-1": [["S", -1.58, -0.91, 1.54], ["S", -1.58, -0.91, -1.54], ["S", 1.61, -0.91, -1.54], ["S", 1.61, -0.92, 1.54], ["S", 0.01, 1.86, 1.54], ["S", 0.01, 1.86, -1.54], ["Mo", -1.59, -2.75, 0.0], ["Mo", -3.18, 0.0, 0.0], ["Mo", 1.61, -2.75, 0.0], ["Mo", -1.58, 2.77, 0.0], ["Mo", 3.19, -0.01, 0.0], ["Mo", 1.59, 2.77, 0.0], ["S", 0.01, -3.65, -1.54], ["S", 0.01, -3.65, 1.54], ["S", -3.16, 1.84, 1.54], ["S", -3.16, 1.84, -1.54]], "-2": [["S", -1.58, -0.91, 1.55], ["S", -1.58, -0.91, -1.55], ["S", 1.6, -0.91, -1.55], ["S", 1.6, -0.91, 1.55], ["S", 0.01, 1.85, 1.55], ["S", 0.01, 1.85, -1.55], ["Mo", 1.6, -2.75, 0.0], ["Mo", -1.6, -2.76, 0.0], ["Mo", -1.58, 2.77, 0.0], ["Mo", -3.19, 0.0, 0.0], ["Mo", 1.59, 2.77, 0.0], ["Mo", 3.2, -0.01, 0.0], ["S", 0.01, -3.65, 1.54], ["S", 0.01, -3.65, -1.54], ["S", -3.16, 1.84, 1.54], ["S", -3.16, 1.84, -1.55]]}}}, "notes": {"on all the methods": ["Charges from +2 to −2 were calculated, in a supercell of 54 atoms whose images lie 9.5 Å apart. There, at one mean-value k-point, away from Γ, VASP relaxed 32 defect structures with PBEsol, and then, with r²SCAN+rVV10, the best at each charge that the defect held. A relaxation stops, often at its first step in the second functional, once it is predicted to gain under 4 meV more in the first or 8 meV in the second (16 after its first step), and that gain is counted. One that runs out of steps may have up to 50 meV left. The size correction (after Kumagai and Oba) uses a static permittivity of 5.8 to 14.8 by axis. That correction takes the crystal as uniform, and served for the search's comparisons of sites, structures and spins in PBEsol and r²SCAN+rVV10, and for relaxation energies. For the formation energies and levels it was then replaced, in each functional and supercell, by a like correction for a Gaussian charge in a stack of dielectric slabs, one for each layer, with 0.7 Å of vacuum between them and the same overall permittivities. That includes a dipole across the nearest gap between layers, whose size was matched to the far atoms' potentials. None of the tests against measurements used the slabs. Of the structures in PBEsol, 12 began from random distortions, at charges of 0, −1 and −2. Where PBEsol left other forms near the best there, the lowest few were relaxed in r²SCAN+rVV10 too. That stage found no clearly lower state that is counted.", "With r²SCAN+rVV10, VASP also ran the states that are stable or nearly so in a larger supercell, of 114 atoms whose images lie 13.8 Å apart, but at a charge of 0, a carrier that was held in the first cell didn't stay localised there by our test, which can be too strict. So they all keep the first cell's energies, of which that state's is less sure than usual.", "An electron that might trap itself beside it wasn't sought.", "Only the nearest neighbours are listed, so longer bonds may be left out.", "Every value leaves out spin–orbit coupling, which in r²SCAN+rVV10 hardly changes the host's gap.", "The host was relaxed with its symmetry kept. On a coarser k-mesh that both codes took, VASP's gap with the supercell's PAW files differs from our DFT code's in HSE06 by +0.013 eV (+0.9%), and in DD-RSH-CAM by +0.011 eV (+0.7%).", "DD-RSH-CAM's share of exact exchange comes from the electronic permittivity in r²SCAN, and wasn't made self-consistent. Fitted to the screening in the random-phase approximation on r²SCAN's bands, its inverse range is 1.39 Å⁻¹.", "The search can still miss a lower structure. In 91 settled defects of a random sample, twelve further random starting structures at each charge that they held lowered the least energy at some Fermi level by over 0.1 eV in 11, in r²SCAN's first supercell. The median of those falls was 0.4 eV (17% of the gap), and the largest 1.9 eV. Counting unstable charges too, 27 of 424 states fell by over 0.1 eV. This record's values include no such further random structures.", "These energies are the first supercell's alone, at one k-point. ", "To scale any error here, 0.1 eV is 6.8% of this crystal's gap in HSE06. The tests and other runs of ours that the methods' notes cite mostly used earlier builds of the programs."], "on r²SCAN+rVV10": ["Aligned by the mean electrostatic potential, HSE06's valence-band top lies 0.29 eV below r²SCAN+rVV10's, and its conduction-band bottom 0.17 eV above r²SCAN+rVV10's, whose gap is 1.02 eV with the supercell's settings. Unless it is said below, a deep level stays put while those edges move, so its depth changes by that edge's shift.", "Where one more hole or electron leaves the structure and the other spins much as they were, the number of such carriers that are taken to move with their band edge grows by at most one, and beyond the stable charges it doesn't fall. ", "At a charge of 0, it has 6 S at 2.38 to 2.41 Å, where Mo had 6 S at 2.40 Å. At a charge of −1, with one unpaired electron and 81% of the atoms' spin on six Mo and one Ti, it has 6 S at 2.40 Å, where Mo had 6 S at 2.40 Å. At a charge of −2, it has 6 S at 2.40 Å, where Mo had 6 S at 2.40 Å.", "At a charge of −1 the defect can capture an electron from the conduction-band bottom, which frees 0.80 eV. The atoms then move, by 0.8 amu^½ Å in mass-weighted distance, and give 0.02 eV to phonons, so the emission peaks at 0.77 eV. They relax too little within the cell for the phonons' energy to be told from noise, but by a classical estimate the band is 0.08 eV wide at half its height at 300 K. As it came, that energy is 48 meV, for a Huang–Rhys factor of 0.5, which is only for information. The two states' parabolas cross 6.2 eV up, which is the classical barrier to capture without light. Any error in HSE06's gap passes into these energies. This isn't the light of a transition within Ti's own d or f shells, which wasn't calculated. With so little relaxation the barrier can't be told from noise either. In our tests of an earlier version of this method in GaN, emission peaks were 0.15 to 0.9 eV too low, or 4 to 26% of its gap. This capture's relaxation rests on one k-point in the first supercell, and has no usable check on more. ", "Each layer's mean position in its plane was held, since in a supercell one defect can make whole layers slide, as it couldn't in a large crystal. Where Ti has a partly filled d or f shell, its levels are less sure, since r²SCAN misplaces such a shell.", "With the Fermi level at the valence-band top, the formation energy is 2.42 eV at a charge of +2. By these runs that charge is never stable, and in a larger cell the defect may not keep it.", "With the Fermi level less than 0.49 eV below the conduction-band bottom its energy is below zero, so it would form until it had pushed the Fermi level back.", "At a charge of +1, where it isn't stable, the last carriers may be the band's own, which only so small a cell holds near the defect.", "The chemical potentials rest on energies at 0 K in r²SCAN+rVV10, by our DFT code, of the elements, the host and any competing phases, each relaxed within its symmetry and searched for lower magnetic states in small cells. Those phases were picked from lists of known and predicted crystals by earlier calculations and learned potentials' estimates, so one may have been missed. Unmeasured cells that seem to be only the host with a little of the guest weren't counted.", "The formation energy depends only on the difference between the two chemical potentials, and other pairs may give the same."], "on HSE06": ["Our DFT code then relaxed the perfect cell and six of the defect's structures in HSE06, on the same lattice but without dispersion forces. The perfect cell's atoms moved by up to 0.02 Å, which gained 0.14 eV, and the defect's structures were given the same moves beforehand. The valence-band top and the gap of 1.35 eV are HSE06's by our DFT code for the crystal's own cell, whose atoms were relaxed likewise, but on a k-mesh and with its symmetry kept. That narrowed the gap by 0.13 eV.", "At each structure's end our DFT code searched for a lower electronic state, with the net spin free. The atoms were held in that search, so it can miss a state that is lower only once they have moved. At a charge of +2 it found a state 0.10 eV lower, with a net moment of 0.0 μB, which isn't counted, since a carrier is in a band or a wide orbital there, which gains too much by exchange with itself in so small a cell.", "As the Fermi level rises through the gap, the defect's charge goes from 0 to −1, then −2. (0/−1) lies 0.09 eV above the valence-band top and 1.26 eV below the conduction-band bottom. (−1/−2) lies 0.51 eV above the valence-band top and 0.84 eV below the conduction-band bottom. No positive state was found to be stable in the gap (though the crossing (+1/0) lies only 0.44 eV inside the valence band).", "Counting from the valence-band top, the study from r²SCAN+rVV10's energies, in HSE06's gap of 1.48 eV on r²SCAN's structure, has (0/−1) at 0.29 eV; (−1/−2) at 0.68 eV.", "At a charge of 0, it has 6 S at 2.39 Å, where Mo had 6 S at 2.39 Å. At a charge of −1, with one unpaired electron and 71% of the atoms' spin on six Mo and one Ti, it has 6 S at 2.39 Å, where Mo had 6 S at 2.39 Å. At a charge of −2, it has 6 S at 2.39 Å, where Mo had 6 S at 2.39 Å.", "The defect's own relaxation in HSE06 gained 0.01 eV at +2, 0.00 eV at +1, 0.00 eV at 0, 0.00 eV at −1 and 0.00 eV at −2.", "At a charge of −1 the defect can capture an electron from the conduction-band bottom, which frees 0.84 eV. The atoms then move, by 0.8 amu^½ Å in mass-weighted distance, and give 0.02 eV to phonons, so the emission peaks at 0.82 eV. They relax too little within the cell for the phonons' energy to be told from noise, but by a classical estimate the band is 0.08 eV wide at half its height at 300 K. As it came, that energy is 48 meV, for a Huang–Rhys factor of 0.4, which is only for information. The two states' parabolas cross 7.9 eV up, which is the classical barrier to capture without light. Any error in HSE06's gap passes into these energies. This isn't the light of a transition within Ti's own d or f shells, which wasn't calculated. With so little relaxation the barrier can't be told from noise either. This hybrid's light, as it's calculated here, wasn't checked against measurement. This capture's relaxation rests on one k-point in the first supercell, and has no usable check on more. ", "Each layer's mean position in its plane was held, since in a supercell one defect can make whole layers slide, as it couldn't in a large crystal. Where Ti has a partly filled d or f shell, its levels are less sure, since its starting structures and spins come from semilocal functionals, and a hybrid too can misplace such a shell."], "on DD-RSH-CAM": ["Our DFT code then relaxed the perfect cell and six of the defect's structures in DD-RSH-CAM, on the same lattice but without dispersion forces. The perfect cell's atoms moved by up to 0.02 Å, which gained 0.14 eV, and the defect's structures were given the same moves beforehand. The valence-band top and the gap of 1.38 eV are DD-RSH-CAM's by our DFT code for the crystal's own cell, whose atoms were relaxed likewise, but on a k-mesh and with its symmetry kept. That narrowed the gap by 0.11 eV. DD-RSH-CAM's share of exact exchange falls from 100% at short range to 8% at long range, which is the inverse of the crystal's electronic permittivity, and is half way between at 0.3 Å. Where a band edge is made of d levels whose shell isn't full, DD-RSH-CAM's gap can be far too wide: by 1 to 3 eV in the monoxides from MnO to NiO (Liu et al., 2020, J. Phys.: Condens. Matter 32, 015502). In our tests it is 0.7 eV too wide in TiO₂, whose shell is empty, and in LiCoO₂, whose cobalt has no moment, it is 6.5 eV where HSE06 gives 4.2.", "At each structure's end our DFT code searched for a lower electronic state, with the net spin free. The atoms were held in that search, so it can miss a state that is lower only once they have moved. At a charge of +2 it found a state 0.07 eV lower, with a net moment of 0.0 μB, which isn't counted, since a carrier is in a band or a wide orbital there, which gains too much by exchange with itself in so small a cell.", "As the Fermi level rises through the gap, the defect's charge goes from 0 to −1, then −2. (0/−1) lies 0.13 eV above the valence-band top and 1.24 eV below the conduction-band bottom. (−1/−2) lies 0.54 eV above the valence-band top and 0.83 eV below the conduction-band bottom. No positive state was found to be stable in the gap (though the crossing (+1/0) lies only 0.39 eV inside the valence band).", "Counting from the valence-band top, the study from r²SCAN+rVV10's energies, in HSE06's gap of 1.5 eV, has (0/−1) at 0.29 eV; (−1/−2) at 0.68 eV. That puts (0/−1) 1.19 eV and (−1/−2) 0.80 eV below HSE06's conduction-band bottom.", "At a charge of 0, it has 6 S at 2.37 to 2.40 Å, where Mo had 6 S at 2.39 Å. At a charge of −1, with one unpaired electron and 70% of the atoms' spin on six Mo and one Ti, it has 6 S at 2.39 Å, where Mo had 6 S at 2.39 Å. At a charge of −2, it has 6 S at 2.39 Å, where Mo had 6 S at 2.39 Å.", "The defect's own relaxation in DD-RSH-CAM gained 0.01 eV at +2, 0.00 eV at +1, 0.00 eV at 0, 0.00 eV at −1 and 0.00 eV at −2.", "At a charge of −1 the defect can capture an electron from the conduction-band bottom, which frees 0.83 eV. The atoms then move, by 0.8 amu^½ Å in mass-weighted distance, and give 0.02 eV to phonons, so the emission peaks at 0.81 eV. They relax too little within the cell for the phonons' energy to be told from noise, but by a classical estimate the band is 0.08 eV wide at half its height at 300 K. As it came, that energy is 48 meV, for a Huang–Rhys factor of 0.4, which is only for information. The two states' parabolas cross 7.9 eV up, which is the classical barrier to capture without light. Any error in DD-RSH-CAM's gap passes into these energies. This isn't the light of a transition within Ti's own d or f shells, which wasn't calculated. With so little relaxation the barrier can't be told from noise either. This hybrid's light, as it's calculated here, wasn't checked against measurement. This capture's relaxation rests on one k-point in the first supercell, and has no usable check on more. ", "Each layer's mean position in its plane was held, since in a supercell one defect can make whole layers slide, as it couldn't in a large crystal. Where Ti has a partly filled d or f shell, its levels are less sure, since its starting structures and spins come from semilocal functionals, and a hybrid too can misplace such a shell."]}, "run_times": ["HSE06 single point, with a search for lower states, in our DFT code (54 atoms): 173 s on 8 vCPUs (AMD EPYC).", "HSE06 relaxation, with a search for lower states, in our DFT code (54 atoms): 100 s on 8 vCPUs (AMD EPYC).", "HSE06 band edges of the host in our DFT code, 2 runs (6 atoms): 11 to 12 s each on 16 vCPUs (AMD EPYC, Intel Xeon).", "HSE06 relaxation of the host's own cell in our DFT code (6 atoms): 13 s on 8 vCPUs (AMD EPYC).", "HSE06 relaxation, with a search for lower states, in our DFT code, 2 runs (54 atoms): 18 to 34 s each on one H200.", "HSE06 relaxation, with a search for lower states, in our DFT code, 4 runs (54 atoms): 16 to 31 s each on one H100.", "DD-RSH-CAM single point, with a search for lower states, in our DFT code (54 atoms): 247 s on 8 vCPUs (AMD EPYC).", "DD-RSH-CAM relaxation, with a search for lower states, in our DFT code (54 atoms): 138 s on 8 vCPUs (AMD EPYC).", "DD-RSH-CAM band edges of the host in our DFT code, 2 runs (6 atoms): 12 to 15 s each on 16 vCPUs (AMD EPYC, Intel Xeon).", "DD-RSH-CAM relaxation of the host's own cell in our DFT code (6 atoms): 11 s on 8 vCPUs (AMD EPYC).", "DD-RSH-CAM relaxation, with a search for lower states, in our DFT code, 5 runs (54 atoms): 23 to 40 s each on one H200.", "DD-RSH-CAM relaxation, with a search for lower states, in our DFT code (54 atoms): 61 s on one H100.", "HSE06 single point, with a search for lower states, in our DFT code (54 atoms): 10 s on one H100.", "DD-RSH-CAM single point, with a search for lower states, in our DFT code (54 atoms): 12 s on one H100.", "HSE06 single point of a reference in our DFT code, 2 runs (1 to 2 atoms): 11 to 21 s each on 8 vCPUs (AMD EPYC).", "r²SCAN+rVV10 single point, with a search for lower states, in our DFT code, 4 runs (54 atoms): 61 to 115 s each on 8 vCPUs (AMD EPYC).", "r²SCAN+rVV10 single point of a reference in our DFT code, 2 runs (1 to 2 atoms): 4 to 7 s each on 8 vCPUs (AMD EPYC).", "G₀W₀ of the host in our DFT code (6 atoms): 5 s on 32 vCPUs (AMD EPYC).", "G₀W₀ of a doped supercell in our DFT code, 2 runs (54 atoms): 75 to 88 s each on 16 vCPUs (AMD EPYC)."]}